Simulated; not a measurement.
{"formula": "TiSnO3", "space_group": "P4mm", "property": "dielectric response", "method": {"name": "r²SCAN perturbation theory, at 0 K", "program": "dft", "known_error": "In our tests against measurements, in r²SCAN, electronic permittivities over 5, in transition metals' compounds, were typically 16% too high (12 crystals), and static ones over 40 were from 6 to 130% too high, the largest worst (8, mostly measured at room temperature)."}, "notes": ["In our tests on crystals that have gaps under 1.5 eV and no Pb or Bi, the electronic permittivity was up to 40% off.", "The indices and the reflectance, at normal incidence, hold well below the gap and above the vibrations, and the polarisability is by Clausius and Mossotti's relation. A single permittivity is a mean over directions, and the single index and the reflectance follow from the mean electronic permittivity. The principal indices are listed lowest first, and the birefringence is their spread.", "Tensors have x along a and y in the plane of a and b, and a Born tensor is that of the atom at its site's listed position, with a row for each direction of the field. An element's sites are numbered in the structure's order.", "The listed frequencies are harmonic, at Γ and transverse, with each degenerate set given once. Stability away from Γ wasn't calculated.", "The static permittivity is for a cell that keeps its shape, so it leaves out any part from a piezoelectric strain.", "The values leave out spin–orbit coupling.", "The remaining notes are on the crystal's structure and ground state.", "The gap in r²SCAN is typically 20 to 30% too narrow, by our tests."], "structure": {"cell": {"a": 3.805, "c": 4.579}, "sites": [["Ti", "1a", 0, 0, 0], ["Sn", "1b", 0.5, 0.5, 0.4241], ["O", "1a", 0, 0, 0.6272], ["O", "2c", 0.5, 0, 0.1272]], "relaxed_in": "r²SCAN", "starting_structure": "a calculated one from the Alexandria database"}, "values": {"static_permittivity": 57.7, "electronic_permittivity": 6.12, "ionic_permittivity": 51.6, "refractive_index": 2.47, "principal_refractive_indices": [2.473, 2.473, 2.474], "birefringence": 0.002, "reflectance_below_the_gap": 0.18, "electronic_polarisability_Å3_per_formula_unit": 9.98, "static_permittivity_tensor": [[79.6, 0, 0], [0, 79.6, 0], [0, 0, 13.9]], "electronic_permittivity_tensor": [[6.11, 0, 0], [0, 6.11, 0], [0, 0, 6.12]], "born_charges_e": [{"site": "Ti", "mean": 4.95, "tensor": [[4.9, 0, 0], [0, 4.9, 0], [0, 0, 5.06]]}, {"site": "Sn", "mean": 3.58, "tensor": [[3.85, 0, 0], [0, 3.85, 0], [0, 0, 3.06]]}, {"site": "O1", "mean": -2.58, "tensor": [[-1.84, 0, 0], [0, -1.84, 0], [0, 0, -4.07]]}, {"site": "O2", "mean": -2.98, "tensor": [[-4.04, 0, 0], [0, -2.87, 0], [0, 0, -2.03]]}], "infrared_active_frequencies_cm-1": [74, 211, 250, 284, 413, 539, 808], "permittivity_that_each_adds": [39.6, 1.16, 0.5, 7.98, 0.91, 0.96, 0.5], "other_optical_frequencies_cm-1": [315], "highest_polar_longitudinal_frequency_cm-1": 917}, "measured": ["Measured on TiSnO3 (R-3): highest zone-centre phonon 706 cm⁻¹ (powder, 300 K, Raman)."], "ground_state": {"method": "r²SCAN", "program": "dft", "energy_above_hull_meV_per_atom": 94, "magnetic_order": "none"}, "notes_on_the_results": {"notes": ["Of the 51.6 that the ions add to the mean permittivity, 39.6 comes from the vibration at 74 cm⁻¹ (kinetic energy 42% O, 42% Sn and 16% Ti) and 7.98 from that at 284 cm⁻¹ (63% O and 37% Ti). The polar vibrations' mean frequency, weighted by what each adds and taken over inverse squares, is 84 cm⁻¹.", "The lowest optical vibration's kinetic energy is 42% O, 42% Sn and 16% Ti, and the highest one's 75% O and 25% Ti.", "The remaining notes are on the crystal's structure and ground state.", "Another structure of this formula, one from the Materials Project in space group R-3, lies 83 meV per atom below the crystal."]}, "run_times": {"this_property": ["r²SCAN DFPT Γ-point phonons, permittivity and Born charges with their ground state (5 atoms, 200 k-points, further k-points of its own for the field's response): 27 s on 4 vCPUs (Intel Xeon).", "r²SCAN DFPT Γ-point phonons with their ground state (5 atoms, 864 k-points): 17 s on 16 vCPUs (Intel Xeon).", "Together these used 6.3 vCPU-minutes."]}}